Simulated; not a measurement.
{"formula": "Sr2CuIO6", "space_group": "I4/m", "property": "orbital make-up of the electronic states", "method": {"name": "r²SCAN, with Löwdin's projections of the states", "program": "our DFT code", "known_error": "In our tests on 61 crystals, our DFT code and VASP agreed within 0.05 eV on a centre and 1 point on a share nine times in ten, but another choice of orbitals often changes a share by 10 to 60% of itself, and typically moves a centre by 0.1 eV, or by 0.3 for an early metal's d and 0.7 for a metal's p."}, "notes": ["Our DFT code projects the states on free atoms' orbitals, made orthogonal by Löwdin's method, and our own script averages over energy, so counts and shares are approximate.", "A shell's centre is the mean energy of the middle 80% of its filled states, over all its element's atoms, and its marks are the means around their 10% and 90% points. Its count includes its share of the bonds, so a formally empty shell has one too.", "What a shell has below the lowest energy that is counted, as in the 2s bands of N, O and F, is left out, so its count can be short.", "Energies are from the Fermi level, and states are counted down to −12 eV. A shell may have gaps between its marks, so its centre is a mean and needn't be a level. Weight in a distant band can pull a mark far out, and the centre too.", "Densities of states are of both spins, and are converged to about 5%, except beside narrow peaks and in dips. Those at the Fermi level are averaged over about 0.1 eV, so beside a steep edge they take in its tail.", "The rest of the states lies in shells that aren't named, such as most elements' outer s, or in no orbital, as between the atoms. Most metals' empty p shells aren't projected on, so their neighbours' counts and shares take in part of that weight.", "The empty d shell of Sr is projected on for the shares, and not for the counts.", "The d shell of Sr is wide enough to take in part of the neighbours' states, so its weight at the Fermi level can be too high.", "These states are calculated without spin–orbit coupling, which would split I 5p.", "The remaining notes are on the crystal's structure and ground state.", "Without a U, r²SCAN can turn an insulating oxide or halide with moments into a metal.", "r²SCAN can give a metal moments that are too large, or that the real one lacks, and can choose the wrong order."], "caution": "The crystal's structure or ground state is in some doubt; see the notes after the results.", "values": {"filled_shells": {"Cu 3d": {"electrons_per_atom": 9.5, "centre_eV": -1.39, "lower_mark_eV": -3.9, "upper_mark_eV": -0.5}, "I 5p": {"electrons_per_atom": 1.6, "centre_eV": -8.29, "lower_mark_eV": -8.8, "upper_mark_eV": -5.9}, "O 2p": {"electrons_per_atom": 5.0, "centre_eV": -4.37, "lower_mark_eV": -7.4, "upper_mark_eV": -2.6}}, "states_at_the_fermi_level_per_eV_per_atom": 0.1, "mean_states_per_eV_per_atom_in_ranges_from_the_fermi_level": {"−1.5 to 0 eV": 0.63, "−0.3 to 0 eV": 0.2, "0 to 0.3 eV": 0.06, "0 to 1.5 eV": 0.076}, "shares_at_the_fermi_level_percent": {"Cu 3d": 61, "O 2p": 26, "I 5p": 1, "the rest": 12}, "states_at_the_fermi_level_per_eV_per_atom_of_its_element": {"Sr 4d": 0.002, "Cu 3d": 0.61, "I 5p": 0.01, "O 2p": 0.043}}, "structure": {"cell": {"a": 5.593, "c": 8.221}, "sites": [["Sr", "4d", 0, 0.5, 0.25], ["Cu", "2a", 0, 0, 0], ["I", "2b", 0, 0, 0.5], ["O", "4e", 0, 0, 0.2648], ["O", "8h", 0.2172, 0.3019, 0]], "relaxed_in": "r²SCAN", "starting_structure": "a calculated one from the Open Quantum Materials Database"}, "ground_state": {"method": "r²SCAN", "program": "our DFT code", "energy_above_hull_meV_per_atom": 73, "magnetic_order": "ferromagnetic", "kind_of_order_is_decided_in_this_method": false}, "notes_on_the_results": {"notes": ["Within 1.5 eV of the Fermi level the density of states, per eV and atom and averaged over about 0.1 eV, is highest (1.78) at −1.35 eV. It stays above half of that from −1.53 to −1.18 eV, which reaches beyond those 1.5 eV. Within 1.5 eV of the Fermi level it is lowest (0.041) at +0.30 eV.", "The remaining notes are on the crystal's structure and ground state.", "The magnetic order is undecided, since no order with opposed spins was tried."]}, "run_times": {"this_property": ["Our DFT code, r²SCAN single point with density of states, 2 runs (10 atoms, 9×9×9 k-mesh, 16×16×16 k-mesh for the density of states, spin-polarised): 38 s to 2.4 min each on 16 vCPUs.", "Of these, the runs added for the analysis of the shells (methods run: r²SCAN) used 38 vCPU-minutes.", "Of these, the runs added for the analysis of the Fermi level (methods run: r²SCAN) used 10 vCPU-minutes.", "A calculation may also rest on runs that weren't added for it."]}}